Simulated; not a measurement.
{"formula": "FeSi2", "space_group": "Cmce", "property": "the elastic constants, and the bulk, shear and Young's moduli, in a hybrid", "method": {"name": "small strains in a hybrid, starting from the crystal as relaxed in HSEsol", "program": "dft", "run_in": "HSEsol", "as_run": ["The DFT code strained the relaxed crystal in HSEsol. Its stresses are corrected for a coarse k-mesh by runs of r²SCAN."], "in_general": "The crystal is strained slightly along each independent direction, in the hybrid that relaxed it and its own magnetic order. Each cell's atoms are relaxed on a coarse k-mesh, and r²SCAN's change of stress on a fine one corrects for that, except in a magnetic or correlated insulator, or where a strain nearly closes r²SCAN's gap. The moduli are Hill's means at 0 K. The DFT code relaxes the crystal and each strained cell's atoms, and gives the stresses. Our own scripts combine them and fit the constants."}, "notes": ["The DFT code strained the relaxed crystal in HSEsol. Its stresses are corrected for a coarse k-mesh by runs of r²SCAN."], "values": {"bulk_modulus_in_GPa": 216, "shear_modulus_in_GPa": 159, "Young's_modulus_in_GPa": 382}, "structure": {"cell": {"a": 9.717, "b": 7.612, "c": 7.68}, "sites": [["Fe", "8d", 0.2159, 0, 0], ["Fe", "8f", 0, 0.1928, 0.1853], ["Si", "16g", 0.1268, 0.0439, 0.727], ["Si", "16g", 0.1284, 0.2268, 0.4496]], "relaxed_in": "HSEsol", "starting_structure": "a measured one from the Crystallography Open Database"}, "notes_on_the_results": {"notes": ["Elastic constants in GPa (atoms relaxed under strains of about 1%, x along a and y in the plane of a and b): C₁₁ = 399, C₁₂ = 112, C₁₃ = 82.9, C₂₂ = 455, C₂₃ = 133, C₃₃ = 442, C₄₄ = 172, C₅₅ = 147, C₆₆ = 153.", "A polycrystal, by Hill's mean: bulk modulus 216 GPa, shear modulus 159 GPa, Young's modulus 382 GPa, Poisson's ratio 0.20.", "Held at HSEsol's lattice and not its own, and with its atoms relaxed, r²SCAN gives a bulk modulus of 226 GPa and a shear modulus of 160 GPa."]}, "run_times": {"this_calculation": ["r²SCAN relaxation in a fixed cell for the elastic constants, 7 runs (24 atoms, 60 k-points, 4 steps): 11 to 55 s each on 16 vCPUs, summing to 2.5 min.", "HSEsol relaxation in a fixed cell for the elastic constants, 6 runs (24 atoms, 3×3×3 k-mesh): from 3.2 min (5 steps) to 11 min (4 steps) on 16 vCPUs, summing to 42 min.", "r²SCAN single point for the elastic constants, 12 runs (24 atoms): from 13 s (3×3×3 k-mesh) to 27 s (60 k-points) on 4 vCPUs (AMD EPYC), summing to 3.8 min.", "Together these used 12 vCPU-hours."]}}